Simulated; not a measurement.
{"formula": "Mg3In", "space_group": "Pm-3m", "property": "phonon-limited electrical resistivity", "method": {"name": "Harmonic phonons and their coupling to the electrons by linear response in r²SCAN, without spin–orbit coupling, and then the Boltzmann equation, whose result our own script scales to the converged plasma energy", "program": "dft", "known_error": "In our tests it gave 0.35 to 1.6 times the measured resistivities of 37 compounds, and typically 0.85 times."}, "notes": ["The mesh of phonons stands for a supercell 13 Å wide. The electrons' smearing of 0.4 eV, with which the phonons were calculated, can hide a weak charge-density wave. For the sums over the Fermi surface, the phonons and their coupling were interpolated onto a much denser mesh.", "The wire is a square one along an edge of the cubic cell, whose walls scatter every electron diffusely. Wires in other directions may differ: in our two tests on cubic metals, they gave up to 7% more in NiAl, and about twice as much in ReO₃.", "In our tests on 20 superconductors, λ in r²SCAN was typically 1.5 times the value inferred from experiment."], "caution": "Some of these results are doubtful; see the notes after them.", "structure": {"cell": {"a": 4.464}, "sites": [["Mg", "3c", 0, 0.5, 0.5], ["In", "1a", 0, 0, 0]], "relaxed_in": "r²SCAN", "starting_structure": "a calculated one from the Materials Project"}, "values": {"resistivity_300K_microohm_cm": 6.3, "resistivity_rise_300K_percent_per_K": 0.36, "resistivity_77K_microohm_cm": 1.1, "resistivity_of_8nm_wire_along_best_of_three_axes_300K_microohm_cm": 18, "current_weighted_mean_free_path_300K_nm": 16, "drude_lifetime_300K_fs": 13, "electronic_thermal_conductivity_by_wiedemann_franz_300K_W_per_m_K": 120, "plasma_energy_eV": 7.8, "root_mean_square_fermi_speed_1e6_m_per_s": 1.17, "states_of_both_spins_at_fermi_level_per_eV_per_atom": 0.38, "electron_phonon_coupling_lambda": 0.37, "transport_electron_phonon_coupling": 0.33, "phonon_energy_below_which_half_of_the_transport_coupling_lies_meV": 10, "phonon_energy_below_which_half_of_the_resistivity_at_77K_lies_meV": 9.5}, "ground_state": {"method": "r²SCAN", "program": "dft", "energy_above_hull_meV_per_atom": 0, "magnetic_order": "none"}, "notes_on_the_results": {"notes": ["In μΩ cm, the resistivity is 1207 times the transport coupling, λ_tr, over the square of the plasma energy in eV, times 0.96 for how fully 300 K excites the phonons, and times 0.99 for the rest: the current favours the states that scatter least, and the bands change within kT of the Fermi level. The rise with temperature and the value at 77 K are by Ziman's formula, which at 77 K lay 10 to 80% above the full Boltzmann equation in our tests.", "The mean free path isn't scaled to the converged plasma energy, and its convergence with the mesh for the Fermi surface wasn't checked. With an eighth of the points on the mesh for the Fermi surface, the resistivity comes out within 1%, and the wire's differs by under 1%. The full mesh's density of states is within 3% of the converged one. The phonons' own mesh wasn't refined. The phonons were calculated directly at none of the wavevectors that would double the primitive cell, so an instability there could be missed."]}, "run_times": {"this_property": ["r²SCAN single point (4 atoms, 5×5×5 k-mesh): 4 s on 4 vCPUs (Intel Xeon).", "r²SCAN relaxation, 2 runs (4 atoms, 4 steps): 8 s (500 k-points) and 15 s (2,916 k-points) on 4 vCPUs (Intel Xeon).", "r²SCAN DFPT electron–phonon coupling with its ground state, Boltzmann resistivity and Eliashberg equations (4 atoms, 9×9×9 k-mesh, 3×3×3 q-mesh, 22×22×22 fine k- and q-mesh): 3.4 min on 16 vCPUs (Intel Xeon).", "Together these used 57 vCPU-minutes."]}}